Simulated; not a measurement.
{"property": "how strain changes a point defect's energies", "host": "fcc Ir", "formula": "Ir", "defect": "P on a site of Ir", "symbol": "P_Ir", "method": "Plane-wave PAW DFT, in a supercell of 108 sites with 6×6×6 k-points, Methfessel–Paxton smearing of 0.2 eV and the defect's own symmetry, at 0 K and without vibrations, dispersion or spin–orbit coupling. It started on that site and was rattled and relaxed, and no other site was searched. PBEsol relaxed the atoms to 0.005 eV/Å without strain, and to 0.01 at each strain of the series. r²SCAN and RPBE each moved the atoms again, without strain. Each method has its own lattice and elastic constants, and its cutoff's middle is 390 eV in PBEsol, 570 eV in r²SCAN and 390 eV in RPBE. Each relaxed cell was searched for lower electronic states of that symmetry. A strained one starts from the unstrained structure and magnetic order, so another form may come lower under strain. Dipoles come from the stress less the perfect supercell's, averaged over the defect's own symmetry.", "known_error": "On about 4×4×4 k-points the main method (PBEsol, or RPBE in Fe, Co and Ni) missed 63 measured volumes of solutes and vacancies in elemental metals by just over 25% of their mean size on average, with every clear sign right, which narrowly fails a mark that was set beforehand. It was worst in iron and for both vacancies that were checked, whose contractions came out about twice the measured ones. No compound was checked. The series' departures from straight lines depend on the k-mesh, and are unsure.", "definitions": "Strain and stress are positive in tension. The conventional cell's a lies along x and its b in the plane of x and y, and tensors are listed as xx, yy, zz, yz, xz and xy. The elastic dipole is minus the formation energy's slope in the strain, with the atoms' chemical potentials fixed. The relaxation volume is that energy's slope in the pressure, where 1 Å³ is 6.24 meV/GPa. It's the crystal's change of volume at a fixed number of sites. An atom's listed neighbours are only its nearest, and may leave out bonds that are over about a tenth longer. Under biaxial strain the crystal is a film on the named plane with a free face, and under uniaxial stress a bar along the named direction with free sides, both by linear elasticity. Slopes are for the printed orientation under each equivalent plane or direction. The series takes at each sign the one that lowers the energy most, as if the defect could turn.", "notes": [], "host_crystal": {"space_group": "Fm-3m", "a_b_c_Å": {"PBEsol": [3.83, 3.83, 3.83], "r²SCAN": [3.845, 3.845, 3.845], "RPBE": [3.886, 3.886, 3.886]}, "volume_per_atom_Å3": {"PBEsol": 14.05, "r²SCAN": 14.21, "RPBE": 14.67}, "bulk_modulus_GPa": {"PBEsol": 387, "r²SCAN": 378, "RPBE": 332}, "elastic_constants_in_PBEsol_GPa": {"C11": 649, "C12": 257, "C44": 286}}, "structure_in_PBEsol": {"point_group_within_0.04_Å": "4mm", "in_words": "One P has 4 Ir at 2.49 Å and 4 Ir at 2.71 Å, and lies 0.32 Å from a site of Ir, which in the perfect crystal has 12 neighbours at a mean 2.71 Å.", "nearest_atoms_Å": ["P 0.00 0.00 0.00", "Ir 1.59 1.92 0.00", "Ir 1.59 0.00 1.92", "Ir 1.59 0.00 -1.92", "Ir 1.59 -1.92 0.00", "Ir -0.33 -1.90 -1.90", "Ir -0.33 1.90 1.90", "Ir -0.33 -1.90 1.90", "Ir -0.33 1.90 -1.90"]}, "Bader_charges_and_volumes_in_PBEsol": "P +0.22 e and 11.7 Å³", "elastic_dipole_eV": {"PBEsol": [0.1, -2.0, -2.0, 0.0, 0.0, 0.0], "r²SCAN": [2.5, -1.2, -1.2, 0.0, 0.0, 0.0], "RPBE": [2.0, -0.7, -0.7, 0.0, 0.0, 0.0]}, "relaxation_volume_Å3": {"PBEsol": -0.5, "r²SCAN": 0.0, "RPBE": 0.1}, "slopes_of_the_formation_energy": {"meV_per_%_of_biaxial_strain": {"(1 1 1), (1 -1 -1), (1 1 -1), (1 -1 1)": {"PBEsol": 20, "r²SCAN": -1, "RPBE": -3}}, "meV_per_%_of_strain_under_uniaxial_stress": {"[1 0 0]": {"PBEsol": -13, "r²SCAN": -31, "RPBE": -24}, "[0 1 0], [0 0 1]": {"PBEsol": 15, "r²SCAN": 15, "RPBE": 11}}}, "agreement_of_the_methods": "Each of the defect's volumes and slopes has 3 methods. Of the 3 that aren't close to zero, they differ on the sign of 1 (the biaxial slope for the defect on (1 1 1)), and their range is a median 59% of the largest size.", "series_in_PBEsol": {"hydrostatic_pressure": {"volume_change_%": [-1.5, 0.0, 1.5], "pressure_GPa": [6.04, 0.0, -5.57], "defect": {"change_in_formation_energy_meV": [-30, 0, 10], "mean_distance_from_P_to_its_8_nearest_Ir_Å": [2.606, 2.602, 2.604]}}, "biaxial_strain_on_(1 1 1)_unless_another_is_named": {"strain_%": [-2.0, -1.0, 0.0, 1.0, 2.0], "stress_GPa": [-19.63, -9.21, 0.0, 8.11, 15.22], "volume_change_per_unit_strain": 1.49, "defect": {"change_in_formation_energy_meV": [-186, -67, 0, -20, -105], "mean_distance_from_P_to_its_8_nearest_Ir_Å": [2.62, 2.637, 2.602, 2.612, 2.618]}}, "uniaxial_stress_along_[1 0 0]_unless_another_is_named": {"strain_%": [-1.0, 0.0, 1.0], "stress_GPa": [-5.1, 0.0, 4.96], "volume_change_per_unit_strain": 0.43, "defect": {"direction": ["[0 1 0]", null, "[1 0 0]"], "change_in_formation_energy_meV": [-28, 0, -30], "mean_distance_from_P_to_its_8_nearest_Ir_Å": [2.593, 2.602, 2.584]}}}, "run_times": ["PBEsol relaxation, in the DFT code (108 atoms): 83 s on 32 vCPUs (Intel Xeon).", "PBEsol relaxation and search for lower states of the perfect supercell, in the DFT code (108 atoms): 84 s on 32 vCPUs (AMD EPYC).", "PBEsol relaxation and search for lower states, in the DFT code (108 atoms): 1,047 s on 32 vCPUs (Intel Xeon).", "PBEsol relaxations and searches for lower states under strain of the perfect supercell, in the DFT code, 4 runs (108 atoms): 140 to 717 s each on 32 vCPUs (AMD EPYC, Intel Xeon).", "PBEsol relaxations and searches for lower states under strain, in the DFT code, 3 runs (108 atoms): 891 to 10,501 s each on 32 vCPUs (AMD EPYC, Intel Xeon).", "PBEsol relaxations and searches for lower states under strain, in the DFT code, in which at least one calculation stopped for want of memory (108 atoms): 496 s on 32 vCPUs (AMD EPYC).", "r²SCAN relaxation and search for lower states of the perfect supercell, in the DFT code (108 atoms): 157 s on 32 vCPUs (AMD EPYC).", "r²SCAN relaxation and search for lower states, in the DFT code (108 atoms): 2,948 s on 32 vCPUs (AMD EPYC 9755).", "RPBE relaxation and search for lower states of the perfect supercell, in the DFT code (108 atoms): 80 s on 32 vCPUs (AMD EPYC).", "RPBE relaxation and search for lower states, in the DFT code (108 atoms): 1,069 s on 32 vCPUs (AMD EPYC 9755)."]}